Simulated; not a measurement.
{"formula": "ScGa3", "space_group": "Pm-3m", "property": "Bader charges", "method": {"name": "r²SCAN, with Bader's analysis of the density", "program": "our DFT code", "known_error": "In our tests on over 100 crystals, our DFT code's and VASP's mean charges of an element differed by 0.01 e in the median, and by about 0.3 e at most, in perchlorates, where our DFT code's match a calculation with all the electrons."}, "notes": ["A Bader charge is not an oxidation state: in a salt it's usually smaller, and in an alloy it also counts how the atoms share the space.", "Our own script averages the atoms' charges, and gives any maximum of the density on a bond between two like atoms of a non-metal or metalloid to those atoms.", "Electrons between the atoms, as in an electride, count as an atom's unless the density has a maximum there."], "structure": {"cell": {"a": 4.073}, "sites": [["Sc", "1a", 0, 0, 0], ["Ga", "3c", 0, 0.5, 0.5]], "relaxed_in": "r²SCAN", "starting_structure": "a measured one from the Crystallography Open Database"}, "values": {"mean_charges_e": {"Sc": 1.4, "Ga": -0.47}, "mean_basin_volumes_Å3": {"Sc": 11.2, "Ga": 18.8}}, "ground_state": {"method": "r²SCAN", "program": "our DFT code", "energy_above_hull_meV_per_atom": 0, "magnetic_order": "none"}, "run_times": {"this_property": ["Our DFT code, r²SCAN single point with Bader charges (4 atoms, 3,456 k-points): 7 s on 4 vCPUs (AMD EPYC)."]}}